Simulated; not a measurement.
{"step": "CH3OH* → CH3O* + H*", "covered_by": "PF3*, 3 in the cell, or 2.9 a nm²", "face": "Ru(0001)", "about": "Part of a network of reactions for the thermal atomic layer deposition of Ru on itself. The slab was cut from the crystal at rev-vdW-DF2's lattice (a = 2.711, c = 4.276 Å), and is 6.4 Å thick, with its lowest 50% of atoms held. In rev-vdW-DF2's tests of this slab with Cl, CO and an adatom, a finer k-mesh than the energies' moved an energy of adsorption by up to 0.01 eV (0.5%), a wider cell (where the site was the same) by 0.01 eV (0.6%), and more held layers by 0.07 eV (3.3%), where the percentages are of those energies' mean size.", "method": "Plane-wave PAW DFT in our DFT code. rev-vdW-DF2 made the structures and vibrations, from starts that learned potentials proposed, and r²SCAN+rVV10, optB88-vdW and RPBE are single points on those structures. optB88-vdW is close kin to rev-vdW-DF2, so their agreement shows little. RPBE has no dispersion, so it binds large fragments too weakly, to the slab and to each other. A star marks what is adsorbed. Energies are electronic, with no zero-point energy unless they say so. PET-MAD ran with D3 dispersion. The slab is Ru64, with its lowest 32 atoms held, in a cell of 1.02 nm² by 25 Å, with a dipole correction. Its k-mesh is 2×2 shifted for structures and 3×3 shifted for energies, which are extrapolated from a Gaussian smearing of 0.2 eV. Each energy had a search for lower electronic states. rev-vdW-DF2's also tested for a magnet, and the other methods have spin only where it found one. In a bond or a structure the slab's atoms are marked (s) and the layer's (l), and z is from the slab's highest atom under the layer alone. Atoms count as bonded within 1.22 times the sum of their covalent radii plus 0.1 Å, and hollows of different stacking aren't told apart. Wavenumbers are with the slab held still, so by the reduced mass the stretch of a bond to one of its atoms is too low, by up to about half where that atom is much the lighter. The layer is held still too, so the stretch of a heavy atom's bond to one of its light atoms can be several times too low. The layer's copies are spectators, and whatever the equation names is added to them. Every structure has that same count, which stay whole on the slab but are arranged anew, and its energy is taken against the layer alone, as its own search arranged it, which needn't be the lowest way. What is added can squeeze the spectators into the rest of a small cell, which can cost more than on a wide face at this coverage. Only a metal atom that is added, bare or in a complex, may bond to spectators, and not if one of its ligands is their like. Any other bond to one counts as another species, and so as another step. Whether such a layer would form, or last at a process's temperature, isn't tested here. Each reactant and product is at its lowest found, in a cell of its own with the whole layer.", "the_layer_alone_in_rev-vdW-DF2": {"copies_by_their_bonds": {"P to 1 Ru": 3}}, "search": "The learned potential PET-MAD began 18 scans and 40 guesses with the bonds half made, tried tops in 64 further arrangements of the spectators, and refined the lowest. DFT tried 3 of its lowest paths, and a lower one may exist. Moves between sites, of the spectators too, are taken to be faster than the step.", "known_errors": ["Against 15 barriers of small molecules on Ru, Rh, Ir and NiAl, derived from measurements (three are those of functionals that match molecular beams, one of them RPBE), the mean absolute error was 0.41 eV (46% of the mean size) in rev-vdW-DF2, 0.50 (55%) in r²SCAN+rVV10, 0.35 (39%) in optB88-vdW and 0.16 (18%) in RPBE. On average rev-vdW-DF2 put the 7 from the gas 0.56 eV (77%) too low, the 5 splittings on the surface 0.29 eV (31%) too low and the 3 recombinations 0.28 eV (22%) too high. In rev-vdW-DF2, 29 differences between them of over 0.2 eV (0.87 on average) were 58% off, and 86% had the right sign. So rev-vdW-DF2 missed our pass mark (0.2 eV and 25%, with differences under 50% off and 85% right in sign). RPBE met it. Trends between faces are barely tested. No measured case had a halogen, a precursor or a large ligand, or was on Mo or a silicide.", "That check is of clean faces. Among spectators only two values were checked, water's binding among O on Ru and CO's barrier to burning among O on Rh (with 0.44 of a layer, against the measured 0.5), and the mean absolute error was 0.18 eV (20% of the mean size) in rev-vdW-DF2, 0.33 (37%) in r²SCAN+rVV10, 0.18 (21%) in optB88-vdW and 0.27 (30%) in RPBE. These are too few for a pass.", "A lower arrangement may exist. A fragment that is no step's reactant has seldom had such a start.", "Of 161 random states and tops on covered faces, a search twice as long from another seed found one lower by over 0.1 eV for 29 (18%), by 1.12 eV at most, and only a higher one for 25. It found one for 1 of the 2 that had none.", "In 14 random cases with no spin in the narrower cells, VASP's r²SCAN+rVV10 gave the saddles' heights over their two ends within 0.008 eV of this program's on average (1.0% of their mean size), and 0.04 eV at worst."], "outcome": "The top is a saddle that was converged on DFT's forces, with a negative curvature along its mode. DFT relaxations from its two sides gave the structures before and after it. Those could stop at 0.05 eV/Å, so either may be a shelf and no true minimum.", "top_above_the_reactants_eV": {"covered": {"rev-vdW-DF2": 0.91, "r²SCAN+rVV10": 0.97, "optB88-vdW": 0.97, "RPBE": 1.05, "range": "0.14 eV, 14% of their mean size (0.06 eV without RPBE)"}, "clean": {"rev-vdW-DF2": 0.74, "r²SCAN+rVV10": 0.8, "optB88-vdW": 0.78, "RPBE": 0.84}}, "top_above_the_free_molecule_eV": {"covered": {"rev-vdW-DF2": -0.01, "r²SCAN+rVV10": -0.11, "optB88-vdW": -0.02, "RPBE": 0.85, "range": "0.96 eV, 388% of their mean size (0.10 eV without RPBE)", "signs": "differ, but only by RPBE's"}, "clean": {"rev-vdW-DF2": -0.02, "r²SCAN+rVV10": -0.11, "optB88-vdW": 0.0, "RPBE": 0.72}}, "top_above_the_products_eV": {"covered": {"rev-vdW-DF2": 1.45, "r²SCAN+rVV10": 1.52, "optB88-vdW": 1.45, "RPBE": 1.37, "range": "0.15 eV, 10% of their mean size (0.07 eV without RPBE)"}, "clean": {"rev-vdW-DF2": 1.43, "r²SCAN+rVV10": 1.57, "optB88-vdW": 1.43, "RPBE": 1.3}}, "reaction_energy_eV": {"covered": {"rev-vdW-DF2": -0.54, "r²SCAN+rVV10": -0.56, "optB88-vdW": -0.48, "RPBE": -0.31, "range": "0.25 eV, 53% of their mean size (0.08 eV without RPBE)", "signs": "agree"}, "clean": {"rev-vdW-DF2": -0.69, "r²SCAN+rVV10": -0.77, "optB88-vdW": -0.65, "RPBE": -0.46}}, "rise_of_the_top_from_the_clean_face_eV": {"rev-vdW-DF2": 0.01, "r²SCAN+rVV10": 0.0, "optB88-vdW": -0.02, "RPBE": 0.13, "range": "0.15 eV, of values near zero (0.03 eV without RPBE)", "signs": "too near zero to tell"}, "rates": {"about": "By transition-state theory, at kT/h over the highest in free energy of the top and the two sides, with no tunnelling, diffusion or count of equivalent paths. Where two fragments meet, a constant is per site, and is to be multiplied by both coverages. The adsorbate's atoms vibrate harmonically on a rigid slab, with imaginary modes and those under 50 cm⁻¹ raised to that, which understates the entropy of what is loosely bound. They leave out the layer's own vibrations and the entropy of its arrangements.", "°C": [200, 300, 400], "forward": {"rev-vdW-DF2_zero_point_change_to_the_top_eV": -0.24, "rev-vdW-DF2_prefactor_over_the_top_at_300_°C_per_s": "5.0e+12", "log10_rate_constant_per_s": {"rev-vdW-DF2": [5.5, 6.8, 7.7], "r²SCAN+rVV10": [4.9, 6.3, 7.3], "optB88-vdW": [4.9, 6.3, 7.3], "RPBE": [4.0, 5.6, 6.7], "range": [1.5, 1.2, 1.0], "range_without_RPBE": [0.6, 0.5, 0.4]}}, "backward": {"rev-vdW-DF2_zero_point_change_to_the_top_eV": -0.11, "rev-vdW-DF2_prefactor_over_the_top_at_300_°C_per_s": "4.1e+13", "log10_rate_constant_per_s": {"rev-vdW-DF2": [-0.8, 1.8, 3.6], "r²SCAN+rVV10": [-1.5, 1.2, 3.1], "optB88-vdW": [-0.8, 1.8, 3.6], "RPBE": [0.1, 2.5, 4.3], "range": [1.6, 1.3, 1.2], "range_without_RPBE": [0.7, 0.6, 0.5]}}, "from_the_gas": {"about": "Of an ideal gas that is trapped at every collision, and then either leaves or takes this step, on 15 sites a nm². It assumes a free way to where the path begins, which may be a ready hole in the layer, so the real chance may be orders of magnitude lower.", "collisions_per_site_and_s_at_10_Pa": [14000.0, 13000.0, 12000.0], "log10_chance_per_collision_if_the_way_in_is_free": {"rev-vdW-DF2": [-1.7, -1.9, -2.0], "r²SCAN+rVV10": [-0.7, -1.1, -1.3], "optB88-vdW": [-1.6, -1.8, -1.9], "RPBE": [-10.9, -9.5, -8.4], "range": [10.2, 8.4, 7.1], "range_without_RPBE": [1.0, 0.8, 0.7]}}}, "in_rev-vdW-DF2": {"apart": {"CH3OH*": "O to 1 Ru", "CH3O*": "O to 3 Ru", "H*": "H to 3 Ru"}, "along_the_path": {"before": {"eV_against_the_top_on_the_structures_mesh": -0.91, "parting_O5–H6_Å": 0.98, "bonded": "O to 1 Ru"}, "top": {"eV_against_the_top_on_the_structures_mesh": 0.0, "parting_O5–H6_Å": 1.44, "bonded": "O to 1 Ru; H to 1 Ru"}, "after": {"eV_against_the_top_on_the_structures_mesh": -1.28, "parting_O5–H6_Å": 3.07, "bonded": "O to 3 Ru; H to 3 Ru"}}, "at_the_top": {"bonds_to_the_slab_Å": {"O5–Ru(s)": [2.09], "H6–Ru(s)": [1.97]}, "own_bonds_Å": {"C1–H2": 1.1, "C1–H3": 1.11, "C1–H4": 1.1, "C1–O5": 1.43}, "bader_charge_e": -0.33, "bader_charges_e": {"C1": 0.47, "H2": 0.04, "H3": -0.01, "H4": 0.03, "O5": -0.95, "H6": 0.08}, "work_function_eV": {"the_layer_alone": 5.68, "with_it": 5.47}, "wavenumbers_cm-1": "1135i 63 107 144 188 216 372 547 892 968 1104 1110 1389 1399 1417 2799 2944 2994", "to_the_nearest_spectators_Å": ["H4–F(l) 2.54", "H3–F(l) 2.76", "H6–P(l) 3.21"], "structure_Å": "C1 0.00 0.00 2.83; H2 -0.52 0.10 3.79; H3 0.15 1.02 2.41; H4 0.99 -0.47 2.97; O5 -0.80 -0.80 1.96; H6 -1.73 -0.03 1.17; Ru(s) -0.37 -0.91 -0.09; Ru(s) -1.75 1.47 -0.10; F(l) 2.31 -2.63 2.94; F(l) 2.40 2.50 3.03; P(l) -4.40 1.42 2.20"}}, "doubts": ["The barrier to getting through the layer from the gas has no estimate here, and may be what limits this step."], "run_times": ["a search for a fragment's layers with the learned potential PET-MAD (96 atoms): 1,696 s on 16 vCPUs (AMD EPYC).", "anneals by molecular dynamics, and relaxations with a learned potential, and not DFT (76 atoms): 89 s on one shared H100.", "relaxations with a learned potential, and not DFT (76 atoms): 2 s on one shared H100.", "rev-vdW-DF2 relaxation of a slab in our DFT code, 4 runs (76 atoms): 71 to 138 s each on 16 vCPUs (AMD EPYC).", "rev-vdW-DF2 single point on a slab in our DFT code, with a search for lower electronic states, 4 runs (76 to 82 atoms): 37 to 569 s each on 16 vCPUs (AMD EPYC, Intel Xeon).", "a search for a fragment's poses with the learned potential PET-MAD (70 atoms): 134 s on 16 vCPUs (AMD EPYC).", "a search for a step's saddles with the learned potential PET-MAD, 2 runs (70 to 82 atoms): 313 to 1,942 s each on 16 vCPUs (AMD EPYC, Intel Xeon).", "a search for a fragment's poses among spectators with the learned potential PET-MAD (82 atoms): 432 s on 16 vCPUs (Intel Xeon).", "rev-vdW-DF2 search for a saddle and its ends in our DFT code, with the learned potential PET-MAD choosing the steps (82 atoms): 992 s on 16 vCPUs (AMD EPYC).", "r²SCAN+rVV10 single point on a slab in our DFT code, with a search for lower electronic states, 2 runs (76 to 82 atoms): 176 to 681 s each on 16 vCPUs (AMD EPYC, Intel Xeon).", "optB88-vdW single point on a slab in our DFT code, with a search for lower electronic states, 2 runs (76 to 82 atoms): 54 to 68 s each on 16 vCPUs (AMD EPYC).", "RPBE single point on a slab in our DFT code, with a search for lower electronic states, 2 runs (76 to 82 atoms): 43 to 104 s each on 16 vCPUs (AMD EPYC, Intel Xeon).", "rev-vdW-DF2 force constants of an adsorbate by finite differences in our DFT code (82 atoms): 555 s on 16 vCPUs (AMD EPYC)."]}